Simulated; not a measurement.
{"formula": "Tl2CoCl4", "space_group": "P2_1/m", "property": "altermagnetism and spin splitting", "method": {"name": "r²SCAN+U+rVV10 (U = 2.3 eV on Co)", "program": "dft", "known_error": "Its classing of a given order agreed with a second analysis for all 137 antiferromagnets in our tests, so it is as sure as the calculated order and structure."}, "notes": ["These values belong to the calculated collinear order, which may well not be the real one, and another order would have others.", "In the calculated order, spins are opposed in half of the Co–Co pairs at 5.75 Å and in half at 5.93 Å. The real crystal's pattern can be another.", "The values leave out spin–orbit coupling.", "The remaining notes are on the crystal's structure and ground state.", "In our tests on five chlorides and bromides, the gap in r²SCAN with a U was up to 1.5 eV too narrow.", "r²SCAN+U+rVV10 can choose the wrong magnetic order, or give one to a crystal that really has none."], "structure": {"cell": {"a": 6.583, "b": 6.9, "c": 9.147, "beta": 110.57}, "sites": [["Tl", "2e", 0.1874, 0.25, 0.0274], ["Tl", "2e", 0.315, 0.25, 0.5886], ["Co", "2e", 0.8041, 0.25, 0.2224], ["Cl", "2e", 0.566, 0.25, 0.3493], ["Cl", "2e", 0.6331, 0.25, 0.9573], ["Cl", "4f", -0.0298, 0.4925, 0.7083]], "relaxed_in": "r²SCAN+U+rVV10 (U = 2.3 eV on Co)", "starting_structure": "a guess, made by putting other elements into another crystal's structure, and relaxing or resizing it with learned potentials"}, "values": {"is_altermagnet": false, "largest_spin_moment_within_a_sphere_μB": 2.56}, "ground_state": {"method": "r²SCAN+U+rVV10", "program": "dft", "energy_above_hull_meV_per_atom": 17, "magnetic_order": "antiferromagnetic"}, "notes_on_the_results": {"notes": ["It isn't an altermagnet, since a translation takes one spin's atoms to the other's, which makes the two spins' bands the same at every k-point. None of the orders that were searched is one."]}}